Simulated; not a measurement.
{"formula": "Rb2PtAuO4", "space_group": "Amm2", "property": "refractive index and optical absorption", "method": {"name": "r²SCAN by independent particles, moved to HSE06's gap, without excitons, local fields, phonons or spin–orbit coupling", "program": "dft", "known_error": "We have no test on magnets, and in our tests on 54 other crystals with direct gaps over 1.2 eV, it missed the refractive index measured below the gap by 3% on average."}, "notes": ["Spin–orbit coupling, which is left out, may change the gap and this spectrum.", "The onsets share the error of HSE06's gap. In our one test on a magnet of a 4d or 5d metal HSE06's gap was about 2 eV wider than the measured one, and in 44 magnetic insulators of 3d metals it missed by 0.7 eV on average.", "The remaining notes are on the crystal's structure and ground state.", "The magnetic orders were compared without spin–orbit coupling, which is strong on Pt, and can change which is lowest.", "r²SCAN can choose the wrong magnetic order, or give one to a crystal that really has none."], "caution": "Some of these results are doubtful; see the notes after them.", "structure": {"cell": {"a": 6.051, "b": 4.756, "c": 12.113}, "sites": [["Rb", "2a", 0, 0, 0], ["Rb", "2b", 0.5, 0, 0.3953], ["Pt", "2a", 0, 0, 0.7002], ["Au", "2b", 0.5, 0, 0.6951], ["O", "4c", 0.2447, 0, 0.5906], ["O", "4c", 0.2543, 0, 0.8046]], "relaxed_in": "r²SCAN", "starting_structure": "a calculated one from the Open Quantum Materials Database"}, "values": {"refractive_index_at_long_wavelengths": 2.06, "electronic_permittivity": 4.44, "refractive_index_at_589_nm": 1.22, "refractive_index_at_589_nm_by_polarisation": {"along a": 0.0, "along b": 1.65, "along c": 2.0}, "birefringence_at_long_wavelengths": 0.987, "birefringence_at_589_nm": 1.993, "abbe_number": null, "onset_of_direct_absorption_at_1_per_μm_eV": 1.75, "onset_above_band_gap_eV": 0.05, "onset_of_direct_absorption_at_10_per_μm_eV": 1.76, "direct_absorption_at_589_nm_per_μm": null, "efficiency_of_an_ideal_solar_cell_0.5_μm_thick_by_direct_absorption_percent": 17.0}, "ground_state": {"method": "r²SCAN", "program": "dft", "energy_above_hull_meV_per_atom": 59, "magnetic_order": "antiferromagnetic", "kind_of_order_is_decided_in_this_method": false}, "notes_on_the_results": {"notes": ["Every transition is moved up by 1.22 eV, which makes the least direct gap 1.75 eV, as in HSE06. The band gap in HSE06 is 1.70 eV, and without phonons nothing is absorbed between the two.", "The transition across r²SCAN's least direct gap is weak: its Kane energy 2|p|²/m is 0.04 eV, as a mean over polarisations (0.12 along a, 0.00 along b and 0.00 along c). That is summed over the 2 transitions within about 0.03 eV of the lowest. No transition at that point up to 3.0 eV higher has a mean Kane energy of 1 eV. But absorption is strong just above that gap, so the transition across the least direct gap doesn't describe the edge.", "The polarisations' onsets lie close together: their spread, from where one reaches 1 per μm to where all do, is 0.03 eV.", "Up to 9 eV, the mean ε₂, smoothed by 0.1 eV, has 8 peaks, of which the lowest in energy and the most prominent are 8.4 at 1.8 eV, 2.1 at 3.8 eV, 4.5 at 6.7 eV and 5.0 at 7.4 eV.", "Light of 589 nm lies above the direct gap, so the index there is the real part of a complex one, which we haven't tested and which can change fast with the wavelength. The mean index doesn't rise from 656 nm to 486, where it is 2.05 and 1.67, so it has no Abbe number.", "The mean indices, the absorption, its onsets and the efficiency are from n and k averaged over the three principal polarisations, whose permittivities are the eigenvalues of the complex tensor. The electronic permittivity is the mean of those eigenvalues in the static limit, and so needn't be the mean index squared. At 589 nm the three polarisations have indices of 0.00, 1.65 and 2.00, and coefficients 4πk/λ of 42, 0.03 and 0.14 per μm. Where the polarisations differ much, a real film or powder can be far from their mean, depending on its grains' size and orientation. For the first polarisation, ε₁ is negative, and a flat face would reflect nearly all of the light, so the coefficient says how fast light dies away inside the crystal, and not how much of a beam is absorbed. No mean absorption is given at that wavelength, since at least one polarisation both absorbs and has a negative ε₁, with a reflectance of over 90%, so its coefficient is no fair measure of its absorption. Strong transitions at lower photon energies push at least one polarisation's ε₁ near or below zero there. Local fields and those transitions' lifetimes would move and weaken that resonance, so the values at this wavelength are only rough.", "Sunlight (AM1.5G) offers 22.5 mA/cm² above the band gap of 1.70 eV, of which a film 500 nm thick on a mirror, with no reflection at its front, absorbs 13.3 by direct transitions. With only the radiative loss of a perfect absorber with that gap, a film's efficiency would be 17.0%. That is as uncertain as the absorption near the edge.", "At photon energies where a polarisation has a negative ε₁ and an ε₂ under 0.05, it reflects light and hardly absorbs it, so its k counts as zero in the absorption, the onsets and the efficiency. That holds for a uniform film, and for these smeared lines, which have no far tails. Lines with tails could absorb much of that light, and so could a film of very fine grains, unless all three ε₁ are negative. Counting that k would raise the efficiency from 17.0 to 20.2%.", "The shift exceeds the gap that it corrects, so the strength of the absorption near the edge is uncertain. Where that absorption is strong, the index is uncertain too, even at long wavelengths. In a magnet one shift for all transitions is crude, and those within an ion's own shell, which colour many such crystals, are missing. Its magnetic order, with its orbitals, has less symmetry than the given structure, and so adds to any difference between polarisations. Domains, or warmth, would average that part out. If p, d or f levels of Pt and Au form a band edge, spin–orbit coupling mixes them, which can brighten a weak or forbidden transition, though not one that parity forbids.", "HSE06 can hold up moments and open a false gap in a compound of a 4d or 5d metal that is really a metal, as many ruthenates and molybdates are.", "The remaining notes are on the crystal's structure and ground state.", "The magnetic order is undecided, since the lowest states are too close to rank with confidence.", "The pattern of the opposed spins is in doubt, since the order that was lowest in rougher runs seems to lack a change of structure by which the ground state gained. The gap depends on the order: in r²SCAN and on the same k-points, another state, with a net moment of 1.0 μB per formula unit, has a gap that is 0.11 eV narrower.", "In its magnetic order, a distortion shifts atoms by up to 0.07 Å, which is averaged out in the structure that is given.", "The ground state's band edges weren't searched for again with spin–orbit coupling, so its gap with that may be too wide.", "Without a U, the gap in r²SCAN of a compound with moments on an open d shell can be several times too narrow."]}, "run_times": {"this_property": ["HSE06 single point with band energies (32 atoms, 15 k-points, bands at 5 k-points, spin-polarised): 93 s on 32 vCPUs (Intel Xeon).", "r²SCAN single point with independent-particle optics (32 atoms, 54 k-points, 309 bands, k·p interpolation between the k-points, spin-polarised): 3.8 min on 16 vCPUs (Intel Xeon).", "r²SCAN single point with independent-particle optics (32 atoms, 54 k-points, 1 k-point for the optics, 66 empty bands, spin-polarised): 2.9 min on 16 vCPUs (Intel Xeon).", "Together these used 2.6 vCPU-hours."]}}